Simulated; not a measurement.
{"formula": "Mg5ZnN4", "space_group": "Pmmn", "property": "lattice thermal conductivity", "of": {"temperature_K": 300}, "method": {"name": "the phonons' Boltzmann equation with three-phonon, four-phonon and isotope scattering, and wave-like tunnelling between branches, on forces from r²SCAN", "program": "The DFT code, phono3py 4.13 and FourPhonon 1.3, with our own scripts for the force constants", "known_error": "In our test of r²SCAN near 300 K on 44 crystals that are bonded in three dimensions, it lay typically 13% above single crystals' measured values and 50% above polycrystals', and one in ten was off by a factor of 2."}, "notes": ["Mg and Zn are ordered here on sites with like surroundings, over which a real sample may mix them at random. The conductivity is the ordered model's. Scattering by disorder is left out, so the disordered alloy's may be several times lower, above all where it mixes unlike masses.", "The conductivity is a mean over directions, for the perfect lattice as it is at 0 K, whether or not that survives to this temperature.", "The force constants were fitted to the forces in 70 randomly displaced supercells, with Born charges found by perturbation theory with r²SCAN.", "The strongest bonds set the cubic forces' share, which says little of a loosely held atom.", "The carriers' medians are weighted by the heat that each mode carries, and that of the free path needn't be the product of the other two. These medians follow whichever modes still carry the heat, so more scattering can raise them.", "Branches are counted from the lowest at each wavevector.", "The phonons' mesh has 315 wavevectors, and a listed mode's share of the heat is that of all its equivalent wavevectors together. The modes nearest Γ also stand for the longer waves that the mesh misses, so their shares, and those of the lowest frequencies, depend on the mesh.", "Tunnelling between branches is in the conductivity, and is left out of the shares of the heat and of the medians.", "The grains' walls are taken to scatter every phonon. The values by axis within one grain have the bulk crystal's tunnelling.", "An element's sites are numbered in the order in which the structure lists them.", "Wavevectors q are in the reciprocal axes of the conventional cell.", "The remaining notes are on the crystal's structure and ground state.", "The gap in r²SCAN is typically 20 to 30% too narrow, by our tests."], "structure": {"origin_choice": 2, "cell": {"a": 6.704, "b": 7.053, "c": 5.134}, "sites": [["Mg", "2a", 0.25, 0.25, 0.2218], ["Mg", "8g", 0.0025, 0.0497, 0.7488], ["Zn", "2b", 0.25, 0.75, 0.7751], ["N", "4e", 0.25, 0.0013, 0.0022], ["N", "4f", 0.0007, 0.25, 0.4514]], "relaxed_in": "r²SCAN", "starting_structure": "a calculated one from the Alexandria database"}, "values": {"conductivity_W_per_m_K": 6.8, "conductivity_by_axis_W_per_m_K": {"a": 7.7, "b": 5.3, "c": 7.4}, "isotopically_pure_conductivity_W_per_m_K": 6.9, "conductivity_in_100_nm_grains_W_per_m_K": 4.5, "conductivity_by_axis_within_one_100_nm_grain_W_per_m_K": {"a": 4.6, "b": 4.6, "c": 4.2}, "frequency_below_which_heat_is_carried_in_100_nm_grains_cm-1": {"50%": 102, "90%": 352}, "percent_of_heat_by_the_lowest_three_branches_in_100_nm_grains": 56, "lattice_thermal_diffusivity_mm2_per_s": 2.6, "isochoric_heat_capacity_MJ_per_m3_K": 2.6, "heat_carriers": {"median_free_path_nm": 33, "median_speed_km_per_s": 4.0, "median_lifetime_ps": 7.3, "percent_of_heat_capacity_that_carries_half_the_heat": 0.53}, "frequency_below_which_heat_is_carried_cm-1": {"50%": 77, "90%": 285}, "percent_of_heat_by_frequency_cm-1": {"0 to 50": 19, "50 to 100": 48, "100 to 150": 9, "150 to 200": 7, "200 to 250": 5, "250 to 300": 3, "300 to 350": 3, "350 to 400": 3, "over 400": 4}, "percent_of_heat_by_branch": {"1": 23, "2": 26, "3": 23, "4": 1, "5": 1, "6": 2, "7 to 60": 24}, "modes_that_carry_the_most_heat": [{"branch": 3, "at": "q = (0, 0, 1/9)", "equivalent_wavevectors": 2, "frequency_cm-1": 64, "speed_km_per_s": 8.3, "lifetime_ps": 33, "percent_of_heat": 6.4}, {"branch": 2, "at": "q = (1/7, 0, 0)", "equivalent_wavevectors": 2, "frequency_cm-1": 31, "speed_km_per_s": 4.4, "lifetime_ps": 120, "percent_of_heat": 6.1}, {"branch": 1, "at": "q = (0, 0, 1/9)", "equivalent_wavevectors": 2, "frequency_cm-1": 30, "speed_km_per_s": 4.0, "lifetime_ps": 130, "percent_of_heat": 6.1}, {"branch": 2, "at": "q = (1/7, 0, 1/9)", "equivalent_wavevectors": 4, "frequency_cm-1": 55, "speed_km_per_s": 5.1, "lifetime_ps": 40, "percent_of_heat": 5.3}, {"branch": 3, "at": "q = (1/7, 0, 0)", "equivalent_wavevectors": 2, "frequency_cm-1": 60, "speed_km_per_s": 8.2, "lifetime_ps": 27, "percent_of_heat": 5.0}, {"branch": 3, "at": "q = (1/7, 0, 1/9)", "equivalent_wavevectors": 4, "frequency_cm-1": 80, "speed_km_per_s": 7.3, "lifetime_ps": 17, "percent_of_heat": 4.6}, {"branch": 2, "at": "q = (1/7, 1/5, 1/9)", "equivalent_wavevectors": 8, "frequency_cm-1": 67, "speed_km_per_s": 4.5, "lifetime_ps": 8.3, "percent_of_heat": 1.7}, {"branch": 2, "at": "q = (2/7, 0, 1/9)", "equivalent_wavevectors": 4, "frequency_cm-1": 76, "speed_km_per_s": 4.3, "lifetime_ps": 21, "percent_of_heat": 1.7}], "heat_capacity_weighted_anharmonic_linewidth_percent_of_frequency": 2.4, "cubic_forces_at_classical_thermal_displacements_percent_of_harmonic": 16, "four_phonon_percent_of_heat_carrying_phonons_scattering": 8, "tunnelling_percent_of_conductivity": 9}, "ground_state": {"method": "r²SCAN", "program": "dft", "energy_above_hull_meV_per_atom": 98, "magnetic_order": "none"}, "notes_on_the_results": {"notes": ["The conductivity would be 9% higher without four-phonon scattering, and unchanged in the relaxation-time approximation.", "Our own correction for the longest sound waves, which phono3py's mesh samples poorly, gives 15% of the conductivity.", "Tunnelling isn't calculated again for the mean values without four-phonon scattering, with one isotope of each element and in grains, but is held at 0.64 W/(m K).", "By the fitted force constants, the lowest optical mode at Γ is 127 cm⁻¹, moving the atoms mostly along c, with 48% of its kinetic energy on Zn, 41% on Mg (40% on Mg2) and 11% on N; and the lowest mode of the waves that double the cell, at q = (0, 1/2, 0), is 78 cm⁻¹, moving the atoms mostly along a, with 48% of its kinetic energy on Mg (43% on Mg2), 34% on Zn and 18% on N.", "A separate calculation of its harmonic spectrum, by frozen waves, found no imaginary mode at its own wavevectors."]}, "run_times": {"this_property": ["Drawing of randomly displaced supercells: 2 s on 4 vCPUs (AMD EPYC).", "r²SCAN single point, 74 runs: from 10 s (60 atoms, 2×2×2 k-mesh) to 46 s (100 atoms, 18 k-points) on 16 vCPUs (AMD EPYC), summing to 23 min.", "r²SCAN DFPT permittivity and Born charges with their ground state (20 atoms, 72 k-points, 288-point k-mesh for the density and further k-points of its own for the field's response): 87 s on 16 vCPUs (AMD EPYC).", "phono3py and FourPhonon, phonon Boltzmann transport with three-phonon scattering and randomly sampled four-phonon processes, after a fit of force constants to given forces (20 atoms, 315 three-phonon q-points): 4.9 min on 16 vCPUs (AMD EPYC).", "Together these used 7.9 vCPU-hours."]}}